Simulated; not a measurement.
{"formula": "CaMgP2O7", "space_group": "P-1", "property": "Seebeck coefficient against doping and temperature", "of": {"carriers": "electrons"}, "method": {"name": "Boltzmann equation at a constant relaxation time, on r²SCAN's bands with spin–orbit coupling", "program": "The DFT code and BoltzTraP2 26.3.1", "known_error": "In our only tests with gaps over 1 eV in r²SCAN, on three oxides and TiCoSb, whose gaps reach 2.2 eV, it fell short of all 14 measured coefficients, typically by a third."}, "notes": ["BoltzTraP2 interpolated the bands from 183 k-points that symmetry leaves distinct, and misses further points near the edges by about 1 meV.", "Each mass is that of one parabolic band with as many electrons and the same conductivity or Seebeck coefficient.", "The values without an axis are for grains of all orientations side by side. In so low a symmetry the axes are the conductivity's principal ones, which are found anew at each doping and temperature.", "While one sign of carrier conducts, the coefficient depends on how the relaxation time changes with energy, and not on its length. The second set of values has scattering in proportion to the density of states, which in doped crystals missed measurements by more, nearly always falling short, and sometimes had the wrong sign.", "The highest power factor is sought among the dopings of 10¹⁷ to 10²¹ per cm³ that give the coefficient the carriers' own sign, and leave the Fermi level within 0.5 eV of the gap.", "Doping only moves the Fermi level in the static crystal's bands, which is crude at 10²¹ per cm³. Phonon drag and polarons are left out, and whether the crystal can be so doped or so heated isn't calculated.", "The remaining notes are on the crystal's structure and ground state.", "The gap in r²SCAN is typically 20 to 30% too narrow, by our tests."], "caution": "Some of these results are doubtful; see the notes after them.", "values": {"net_doping_per_cm3": [1e+18, 1e+19, 1e+20, 1e+21], "seebeck_coefficient_microvolt_per_K": {"300 K": [-405, -214, -69, null], "600 K": [-495, -299, -125, null], "900 K": [-548, -351, -167, null]}, "seebeck_coefficient_with_scattering_by_density_of_states_microvolt_per_K": {"300 K": [-355, -171, -44, null], "600 K": [-446, -252, -87, null], "900 K": [-497, -301, -122, null]}, "seebeck_coefficient_by_axis_microvolt_per_K": {"best conducting": {"300 K": [-405, -214, -69, null], "600 K": [-496, -300, -126, null], "900 K": [-550, -353, -169, null]}, "second": {"300 K": [-405, -214, -69, null], "600 K": [-495, -299, -125, null], "900 K": [-548, -351, -167, null]}, "third": {"300 K": [-404, -214, -68, null], "600 K": [-494, -298, -124, null], "900 K": [-547, -350, -165, null]}}, "conductivity_over_relaxation_time_1e18_per_ohm_m_s": {"300 K": [0.055, 0.55, 5.3, null], "600 K": [0.054, 0.54, 5.2, null], "900 K": [0.052, 0.52, 5.0, null]}, "conductivity_over_relaxation_time_by_axis_1e18_per_ohm_m_s": {"best conducting": {"300 K": [0.06, 0.59, 5.7, null], "600 K": [0.058, 0.58, 5.6, null], "900 K": [0.057, 0.56, 5.5, null]}, "second": {"300 K": [0.056, 0.55, 5.3, null], "600 K": [0.054, 0.54, 5.2, null], "900 K": [0.052, 0.52, 5.1, null]}, "third": {"300 K": [0.051, 0.5, 4.8, null], "600 K": [0.049, 0.49, 4.7, null], "900 K": [0.047, 0.47, 4.5, null]}}, "fermi_level_above_the_conduction_band_bottom_eV": {"300 K": [-0.06, 0.01, 0.15, null], "600 K": [-0.17, -0.04, 0.13, null], "900 K": [-0.3, -0.12, 0.11, null]}, "conductivity_mass_in_electron_masses": {"300 K": [0.51, 0.51, 0.53, null], "600 K": [0.52, 0.53, 0.54, null], "900 K": [0.54, 0.54, 0.56, null]}, "seebeck_mass_in_electron_masses": {"300 K": [0.5, 0.5, 0.51, null], "600 K": [0.51, 0.51, 0.51, null], "900 K": [0.51, 0.51, 0.51, null]}, "highest_power_factor_over_relaxation_time_1e10_W_per_m_K2_s": {"300 K": 2.9, "600 K": 8.1, "900 K": 14}, "doping_at_that_power_factor_per_cm3": {"300 K": 3e+19, "600 K": 9e+19, "900 K": 2e+20}, "seebeck_coefficient_at_that_power_factor_microvolt_per_K": {"300 K": -131, "600 K": -135, "900 K": -138}, "gap_of_these_bands_eV": 6.1}, "structure": {"cell": {"a": 6.437, "b": 6.531, "c": 6.622, "alpha": 66.14, "beta": 87.03, "gamma": 82.52}, "sites": [["Ca", "2i", 0.14, 0.2313, 0.3203], ["Mg", "2i", 0.3512, 0.4017, 0.7251], ["P", "2i", 0.142, 0.7307, 0.2493], ["P", "2i", 0.3709, 0.8615, 0.8276], ["O", "2i", 0.029, 0.3949, 0.7828], ["O", "2i", 0.066, 0.8838, 0.3631], ["O", "2i", 0.2195, 0.8947, 0.0169], ["O", "2i", 0.2716, 0.7066, 0.7534], ["O", "2i", 0.3283, 0.5542, 0.3646], ["O", "2i", 0.3743, 0.1023, 0.6575], ["O", "2i", 0.4158, 0.244, 0.063]], "relaxed_in": "r²SCAN", "starting_structure": "a guess, made by putting other elements into another crystal's structure, and relaxing or resizing it with learned potentials"}, "ground_state": {"method": "r²SCAN", "program": "dft", "energy_above_hull_meV_per_atom": 0, "magnetic_order": "none"}, "notes_on_the_results": {"notes": ["The bands have a gap of 6.10 eV, against a gap of 6.10 eV without spin–orbit coupling.", "Within 0.3 eV of their bottom, the conduction bands have minima at Γ (one valley).", "A null Seebeck coefficient at one doping is where the Fermi level would lie over 0.5 eV beyond the gap, which wasn't calculated."]}, "run_times": {"this_property": ["r²SCAN+SOC single point with band energies, 3 runs (22 atoms, 48 k-points): from 25 s (bands at 20 k-points) to 50 s (bands at 92 k-points) on 16 vCPUs (AMD EPYC), summing to 2.1 min.", "BoltzTraP2, band interpolation and Boltzmann transport (22 atoms, 10 bands, 183 irreducible k-points): 8 s on 4 vCPUs (Intel Xeon).", "BoltzTraP2, band interpolation and search for valleys (22 atoms, 10 bands, 183 irreducible k-points): 4 s on 4 vCPUs (Intel Xeon).", "Together these used 34 vCPU-minutes."]}}